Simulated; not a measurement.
{"series": "A molecule breaks one of its bonds on a bare surface (the surface: bare diamond(100), with symmetric dimers (2×1))", "what_changes": "the etchant", "about": "These values are gathered from the members' own records, and the series may have further members that aren't given here. A pair of members is compared in the methods that have both. The methods disagree on it if two put it in opposite orders, each by more than any stated margin, and it's otherwise too close to tell if one is within that margin. Signs are counted likewise. A percentage is null where the mean size is within the margin. Agreement between methods doesn't show that they're right.", "quantities": [{"quantity": "the largest rise on the whole way from the reactants to the products, any desorption included, in eV", "methods_and_checks": ["Plane-wave PAW DFT on slabs in the DFT code, with no zero-point terms. A learned potential proposed the structures, r²SCAN+rVV10 converged them, and any other method is a single point on those. This sort of step hasn't been checked against measurements. Where 17 saddles from the same search were set against experiments, mostly for small molecules on silicon and metals, r²SCAN+rVV10's energy from the gas was off by 0.38 eV on average (70% of their mean size), and too low in 16. RPBE has no dispersion term, so can put a state that dispersion binds, as it does a large adsorbed molecule, far too high. The methods' agreement is therefore also counted without it."], "members": [{"member": "CH₃F", "note": "Its own record lists a doubt.", "r²SCAN+rVV10": 1.41, "HSE06-D3(BJ)": 1.61, "rev-vdW-DF2": 1.32, "RPBE": 1.64}, {"member": "O₃", "note": "No saddle was found. Its own record lists a doubt.", "r²SCAN+rVV10": 0.0}]}, {"quantity": "the reaction energy, in eV", "methods_and_checks": ["Plane-wave PAW DFT on slabs in the DFT code, with no zero-point terms. A learned potential proposed the structures, r²SCAN+rVV10 converged them, and any other method is a single point on those. This sort of step hasn't been checked against measurements. Where 17 saddles from the same search were set against experiments, mostly for small molecules on silicon and metals, r²SCAN+rVV10's energy from the gas was off by 0.38 eV on average (70% of their mean size), and too low in 16. RPBE has no dispersion term, so can put a state that dispersion binds, as it does a large adsorbed molecule, far too high. The methods' agreement is therefore also counted without it. A member's note names its product. In a plain one just one of the gas's bonds has parted, no halogen has taken the site of one of the surface's anions, and no two of those have bonded. A product that has reacted further can lie far lower, and so doesn't compare with plain ones."], "members": [{"member": "CH₃F", "note": "Its own record lists a doubt. Its path ends as CH₃ (on 1 C) + F (on 1 C).", "r²SCAN+rVV10": -4.0, "HSE06-D3(BJ)": -4.03, "rev-vdW-DF2": -3.76, "RPBE": -3.07}, {"member": "O₃", "note": "Its own record lists a doubt. Its path ends as O (on 1 C) + O₂ (on 1 C). It's to the lowest product found, which is at another bond or site than the path. The path's own is -4.75 eV in r²SCAN+rVV10. The lowest product found with no other bond of the gas parted is O (on 2 C) + O₂ (on 2 C).", "r²SCAN+rVV10": -6.71, "HSE06-D3(BJ)": -6.98, "rev-vdW-DF2": -6.19, "RPBE": -5.44}], "agreement": {"margin": 0.03, "all methods but RPBE": {"on_each_member's_sign": {"agree": 2, "disagree": 0}, "on_each_pair's_order": {"agree": 1, "disagree": 0}}, "all methods": {"on_each_member's_sign": {"agree": 2, "disagree": 0}, "on_each_pair's_order": {"agree": 1, "disagree": 0}}, "HSE06-D3(BJ) against r²SCAN+rVV10": {"on_each_member's_sign": {"agree": 2, "disagree": 0}, "on_each_pair's_order": {"agree": 1, "disagree": 0}, "mean_difference": -0.15, "mean_absolute_difference_as_percent_of_the_mean_size": 2.8, "mean_absolute_difference_in_changes_between_members_as_percent_of_their_mean_size": 8.9}, "rev-vdW-DF2 against r²SCAN+rVV10": {"on_each_member's_sign": {"agree": 2, "disagree": 0}, "on_each_pair's_order": {"agree": 1, "disagree": 0}, "mean_difference": 0.38, "mean_absolute_difference_as_percent_of_the_mean_size": 7.1, "mean_absolute_difference_in_changes_between_members_as_percent_of_their_mean_size": 10.3}, "RPBE against r²SCAN+rVV10": {"on_each_member's_sign": {"agree": 2, "disagree": 0}, "on_each_pair's_order": {"agree": 1, "disagree": 0}, "mean_difference": 1.1, "mean_absolute_difference_as_percent_of_the_mean_size": 20.5, "mean_absolute_difference_in_changes_between_members_as_percent_of_their_mean_size": 12.5}}}]}